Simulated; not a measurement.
{"material": "amorphous Al₄₃Hf₂₆La₁₇Sc₁₄ oxide", "family": "amorphous high-κ oxides", "design": {"base": "Al", "second": "Hf", "second_percent": 26, "third": "Sc", "third_percent": 14, "fourth": "La", "fourth_percent": 17, "nitrogen": 0}, "nominal_atomic_percent": {"Al": 16.35, "Hf": 9.89, "La": 6.46, "O": 61.98, "Sc": 5.32}, "method": "One cell of this glass, which learned potentials quenched from the melt and DFT then relaxed. One cell's values scatter about the glass's. Springs kept the hot anions from pairing. So fast a quench leaves more disorder than a real glass has, and the composition may really crystallise or unmix. VASP then calculated the cells in r²SCAN+rVV10 at one k-point, without spin. A cell counts as relaxed if no force is over 0.15 eV/Å. A learned potential proposes how the ions follow a strain or a field, and directions in which it slides are pinned. That can leave one cell's modulus a fifth too high. The moduli are Voigt's averages, an upper bound. Neighbours are counted within 1.32 times the cation's usual distance to its three nearest anions, and their means are over the cations. The mean bond length averages each kind of bond's median. The formation energy is from the elements' crystals and molecules, whose runs had their own cutoff and k-meshes, with no correction. The electrons' responses are plain r²SCAN's. The spectrum is of independent electrons on a finer mesh, with the empty bands raised by HSE06's shift. Tauc's line is fitted where α is 30,000 to 200,000 per cm, and no gap is given where it ends well below the cells' lowest transitions. The index is at 633 nm, from ε∞ in a finite field, with that spectrum's dispersion.", "check_against_measurements": {"summary": "Against measurements on dense films and bulk glasses of oxides and oxynitrides, this method's mean error, and its root-mean-square error in a change, were: density 1% low and 5% (45 cases); Young's modulus 18% low and 21% (29 cases); index 1% high and 3% (34 cases); dielectric constant κ 3% low and 37% (76 cases); Tauc gap 13% low and 23% (31 cases, and 1 with no value). Over amorphous materials of all sorts, they were 1% high and 2% for 50 bond lengths, and 1% high and 13% for 53 coordination numbers. No formation energy or thermal conductivity was compared.", "properties": {"density": {"bar": "met", "least_change_taken_as_resolved": "12%"}, "Young's modulus": {"bar": "missed, with an error in a change of 21% (23% among films), against a bar of 11% and 64% for predicting no change", "least_change_taken_as_resolved": "26%"}, "refractive index": {"bar": "missed, with an error in a change of 4.1% among films, against a bar of 3.5% and 19% for predicting no change", "least_change_taken_as_resolved": "7%"}, "dielectric constant κ": {"bar": "missed, with an error in a change of 37% (45% among films), against a bar of 15% and 90% for predicting no change", "least_change_taken_as_resolved": "57%"}, "Tauc gap": {"bar": "missed, with an error in a change of 23%, against a bar of 9% and 39% for predicting no change", "least_change_taken_as_resolved": "26%"}, "mean bond length": {"bar": "missed, with an error in a change of 2.7% among films, against a bar of 2% and 22% for predicting no change", "least_change_taken_as_resolved": "4%"}, "mean coordination number": {"bar": "missed, with an error in a change of 13% (15% among films), against a bar of 10% and 69% for predicting no change", "least_change_taken_as_resolved": "17%"}}}, "atoms_in_the_cell": {"Al": 16, "Hf": 9, "La": 6, "O": 60, "Sc": 6}, "density_g_per_cm3": 5.688, "youngs_modulus_gpa": 125.748, "mean_coordination": 5.73, "mean_bond_length_angstrom": 2.105, "formation_energy_ev_per_atom": -3.546, "bulk_modulus_gpa": 104.721, "shear_modulus_gpa": 48.369, "failures": [], "structure_from_the_learned_potential": {"cubic_cell_side_angstrom": 10.635, "positions_angstrom": {"Al": [[1.167, 7.666, 3.62], [9.238, 9.572, 3.117], [8.234, 3.987, 2.155], [7.259, 7.756, 9.772], [2.469, 5.939, 5.767], [2.364, 3.778, 4.076], [7.947, 1.019, 1.827], [2.183, 9.958, 7.299], [6.312, 10.546, 10.383], [7.535, 8.145, 6.706], [0.941, 4.946, 8.529], [6.775, 10.249, 4.55], [1.376, 8.253, 9.981], [0.27, 5.327, 3.336], [3.941, 1.088, 4.339], [8.449, 6.765, 4.085]], "Hf": [[10.077, 6.118, 0.339], [6.366, 5.232, 0.384], [1.583, 2.659, 6.725], [0.297, 2.583, 2.025], [4.172, 2.99, 1.711], [9.327, 0.037, 6.722], [3.861, 8.427, 4.885], [6.302, 8.426, 2.041], [5.922, 0.993, 7.168]], "La": [[8.63, 3.055, 9.135], [2.987, 6.259, 1.458], [2.947, 10.127, 1.623], [4.215, 7.765, 8.698], [6.033, 5.075, 7.016], [8.859, 3.408, 5.533]], "O": [[8.707, 10.354, 4.641], [2.894, 8.056, 3.01], [8.132, 4.404, 7.344], [4.289, 1.255, 2.648], [3.463, 1.998, 0.02], [2.074, 3.5, 8.705], [6.217, 4.264, 9.338], [4.933, 2.624, 7.617], [5.732, 7.251, 10.56], [8.109, 6.618, 0.129], [10.57, 1.5, 5.833], [10.178, 6.577, 4.453], [6.532, 3.835, 5.17], [0.086, 2.229, 0.097], [5.245, 9.738, 0.931], [2.173, 0.986, 7.825], [9.2, 8.567, 7.083], [1.298, 6.067, 7.183], [5.605, 10.569, 8.806], [0.03, 3.678, 7.273], [7.047, 10.503, 2.784], [7.846, 1.55, 6.983], [7.407, 6.943, 5.458], [2.496, 2.002, 4.83], [10.279, 8.141, 10.348], [6.244, 3.8, 2.039], [1.978, 5.638, 3.923], [9.361, 10.58, 1.656], [10.065, 4.91, 9.436], [1.392, 6.263, 10.034], [7.65, 9.335, 10.378], [2.964, 8.209, 0.128], [4.188, 6.545, 5.598], [5.618, 6.564, 2.386], [8.118, 4.189, 0.455], [10.067, 4.611, 1.897], [2.151, 3.519, 2.091], [1.277, 10.232, 10.408], [1.729, 8.543, 8.272], [4.321, 4.625, 0.438], [4.079, 3.996, 3.517], [8.779, 2.382, 2.624], [0.419, 3.652, 4.036], [2.975, 10.238, 4.32], [0.644, 6.744, 2.103], [1.867, 7.694, 5.318], [3.752, 9.349, 6.731], [5.478, 0.82, 5.141], [5.617, 8.878, 3.953], [2.612, 4.181, 5.882], [6.743, 7.497, 8.119], [4.06, 5.589, 8.369], [8.246, 8.082, 2.886], [7.203, 1.328, 0.281], [1.172, 0.956, 2.609], [0.279, 9.191, 3.528], [9.664, 0.46, 8.642], [6.929, 9.75, 6.322], [8.026, 5.2, 3.417], [0.71, 9.836, 6.304]], "Sc": [[4.123, 3.725, 9.15], [9.779, 10.101, 10.374], [1.715, 1.563, 9.763], [0.405, 7.796, 6.74], [1.044, 0.299, 4.484], [5.835, 4.92, 3.731]]}}, "structure_relaxed_by_dft": {"cubic_cell_side_angstrom": 10.618, "positions_angstrom": {"Al": [[1.184, 7.658, 3.619], [9.234, 9.56, 3.119], [8.207, 3.976, 2.165], [7.245, 7.76, 9.757], [2.487, 5.936, 5.771], [2.365, 3.782, 4.068], [7.94, 1.024, 1.826], [2.171, 9.925, 7.267], [6.283, 10.55, 10.377], [7.514, 8.127, 6.69], [0.925, 4.934, 8.517], [6.752, 10.213, 4.523], [1.355, 8.223, 9.953], [0.261, 5.326, 3.353], [3.939, 1.084, 4.327], [8.444, 6.756, 4.086]], "Hf": [[10.029, 6.096, 0.351], [6.353, 5.255, 0.404], [1.586, 2.657, 6.709], [0.294, 2.596, 2.018], [4.176, 2.98, 1.713], [9.331, 0.039, 6.719], [3.879, 8.416, 4.862], [6.333, 8.416, 1.983], [5.903, 0.959, 7.141]], "La": [[8.598, 3.053, 9.126], [2.955, 6.223, 1.446], [2.932, 10.108, 1.615], [4.199, 7.779, 8.679], [6.031, 5.068, 7.02], [8.856, 3.393, 5.519]], "O": [[8.681, 10.331, 4.646], [2.907, 8.038, 3.001], [8.128, 4.398, 7.327], [4.283, 1.248, 2.641], [3.44, 1.977, 0.036], [2.066, 3.488, 8.691], [6.214, 4.261, 9.334], [4.934, 2.603, 7.613], [5.707, 7.266, 10.531], [8.067, 6.65, 0.181], [10.563, 1.492, 5.824], [10.172, 6.589, 4.487], [6.514, 3.831, 5.159], [0.083, 2.242, 0.089], [5.218, 9.742, 0.934], [2.16, 0.969, 7.791], [9.174, 8.559, 7.071], [1.296, 6.055, 7.17], [5.603, 10.519, 8.79], [0.031, 3.67, 7.268], [7.047, 10.472, 2.76], [7.827, 1.529, 6.977], [7.383, 6.92, 5.447], [2.506, 2.009, 4.815], [10.242, 8.116, 10.322], [6.255, 3.786, 2.046], [1.97, 5.642, 3.921], [9.359, 10.574, 1.663], [10.02, 4.928, 9.403], [1.372, 6.237, 10.031], [7.612, 9.323, 10.432], [2.941, 8.182, 0.126], [4.211, 6.535, 5.586], [5.67, 6.529, 2.338], [8.13, 4.245, 0.472], [10.065, 4.601, 1.908], [2.152, 3.524, 2.092], [1.266, 10.203, 10.385], [1.718, 8.52, 8.247], [4.32, 4.606, 0.439], [4.072, 4.021, 3.49], [8.772, 2.378, 2.634], [0.426, 3.649, 4.05], [2.972, 10.22, 4.319], [0.616, 6.746, 2.112], [1.892, 7.687, 5.316], [3.757, 9.345, 6.713], [5.479, 0.818, 5.11], [5.62, 8.842, 3.906], [2.62, 4.181, 5.872], [6.739, 7.473, 8.109], [4.038, 5.584, 8.362], [8.254, 8.065, 2.885], [7.195, 1.345, 0.28], [1.165, 0.967, 2.607], [0.294, 9.181, 3.524], [9.657, 0.459, 8.64], [6.867, 9.704, 6.293], [8.048, 5.178, 3.436], [0.698, 9.8, 6.278]], "Sc": [[4.119, 3.723, 9.137], [9.77, 10.084, 10.367], [1.704, 1.555, 9.731], [0.38, 7.76, 6.69], [1.048, 0.303, 4.469], [5.831, 4.931, 3.736]]}}, "run_times": ["melt and quench on the learned potential PET-MAD-S 1.6 (with VASP's single points, to correct its pressure), 6 runs (97 to 100 atoms): 4,171 to 9,650 s each on 4 vCPUs (AMD EPYC, Intel Xeon).", "r²SCAN+rVV10 relaxation in VASP, 6 runs (97 to 100 atoms): 288 to 679 s each on 16 vCPUs (AMD EPYC, Intel Xeon).", "r²SCAN response to a field in VASP, 4 runs (100 atoms): 1,803 to 3,723 s each on 16 vCPUs (AMD EPYC, Intel Xeon).", "r²SCAN response to a field in VASP (again, by damped steps, as the Born charges had missed their sum rule) (100 atoms): 3,499 s on 16 vCPUs (AMD EPYC).", "r²SCAN+rVV10 force constants in VASP, 4 runs (100 atoms): 659 to 1,227 s each on 16 vCPUs (AMD EPYC, Intel Xeon).", "r²SCAN+rVV10 elastic constants in VASP, 6 runs (97 to 100 atoms): 1,225 to 2,346 s each on 16 vCPUs (AMD EPYC, Intel Xeon).", "HSE06 levels in VASP, 4 runs (100 atoms): 306 to 468 s each on 16 vCPUs (AMD EPYC).", "r²SCAN optical spectrum in VASP, 4 runs (100 atoms): 698 to 942 s each on 16 vCPUs (AMD EPYC, Intel Xeon)."]}